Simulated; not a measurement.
{"formula": "Cs3Zr2I9", "space_group": "P6_3/mmc", "property": "relaxed structure and formation energy", "method": {"name": "r²SCAN+rVV10", "program": "our DFT code"}, "notes": ["A learned potential took the relaxation's first steps, and DFT finished it. No distortion of lower symmetry was looked for, except any that an order of spins or orbitals brings, so the crystal may be unstable against one.", "The values with spin–orbit coupling rest on a further run, with no atom moved. All the others leave it out. In our tests on six compounds, our DFT code and VASP differed by 0.01 eV per atom on average in the coupling's effect on the formation energy.", "The hull is built from a list of measured and predicted phases of these elements, in the same method. Most of those were relaxed by a learned potential and then loosely by DFT, which in a few left the potential's cell as it was.", "In our tests the cohesive energies of 22 transition metals missed by 0.4 eV per atom on average, and a compound carries its elements' errors in proportion.", "A label such as Cs1 counts that element's sites, in the structure's order.", "The formation energy is relative to bcc Cs, ω-Zr (lower in r²SCAN+rVV10 than its usual form) and solid I₂.", "Our list of phases has no other structure of this formula, so none was compared."], "caution": "Some of these results are doubtful; see the notes after them.", "structure": {"cell": {"a": 8.29, "c": 19.889}, "sites": [["Cs", "2b", 0, 0, 0.25], ["Cs", "4f", "1/3", "2/3", 0.0703], ["Zr", "4f", "1/3", "2/3", 0.6706], ["I", "6h", 0.4937, 0.9874, 0.25], ["I", "12k", 0.1677, 0.3354, 0.5884]], "relaxed_in": "r²SCAN+rVV10", "before_relaxation": {"source": "a measured one from the Crystallography Open Database", "space_group": "P6_3/mmc", "cell": {"a": 8.269, "c": 19.908}, "sites": [["Cs", "2b", 0, 0, 0.25], ["Cs", "4f", "1/3", "2/3", 0.0699], ["Zr", "4f", "1/3", "2/3", 0.6714], ["I", "6h", 0.495, 0.99, 0.25], ["I", "12k", 0.1681, 0.3362, 0.5899]]}}, "values": {"formation_energy_eV_per_atom": -1.433, "energy_above_hull_meV_per_atom": 0, "cohesive_energy_eV_per_atom": 3.39, "band_gap_eV": 0.57, "gap_is_direct": false, "least_direct_gap_eV": 0.76, "density_g_per_cm3": 4.84, "volume_Å3_per_atom": 42.27, "magnetic_order": "none", "formation_energy_with_spin_orbit_eV_per_atom": -1.418, "band_gap_with_spin_orbit_eV": 0.53, "least_direct_gap_with_spin_orbit_eV": 0.75, "dimensions_of_bonding": 3, "is_polar": false, "nearest_neighbours_Å": {"Zr–I": 2.89, "Cs–I": 3.95}, "neighbours": {"Cs1": "12 I (6 at 4.02 and 6 at 4.15 Å) [CsI₁₂ anticuboctahedron]", "Cs2": "12 I (3 at 3.95, 6 at 4.16 and 3 at 4.25 Å) [CsI₁₂ cuboctahedron]", "Zr": "6 I (3 at 2.89 and 3 at 2.94 Å) and 1 Zr at 3.16 Å [ZrI₆ octahedron, angles 87 to 94°]", "I1": "2 Zr at 2.94 Å (65° apart) and 4 Cs (2 at 4.15 and 2 at 4.25 Å)", "I2": "1 Zr at 2.89 Å and 4 Cs (1 at 3.95, 1 at 4.02 and 2 at 4.16 Å)"}, "lowest_mixture_of_other_formulas": [{"formula": "Cs2ZrI6", "space_group": "Fm-3m", "share_of_atoms": 0.643, "formation_energy_eV_per_atom": -1.472, "structure_is_from": "the Materials Project"}, {"formula": "ZrI2", "space_group": "Pmn2_1", "share_of_atoms": 0.214, "formation_energy_eV_per_atom": -1.048, "structure_is_from": "the Materials Project"}, {"formula": "CsI", "space_group": "Pm-3m", "share_of_atoms": 0.143, "formation_energy_eV_per_atom": -1.802, "structure_is_from": "the Materials Project"}], "energy_above_that_mixture_meV_per_atom": -5}, "measured": ["Measured at an unlisted temperature: a = 8.269 Å and c = 19.908 Å (Guthrie et al., Inorganic Chemistry 20, 1192, 1981; COD 4344300). The relaxed volume is 0.4% larger. In the measured cell, the relaxed fractional coordinates put every atom within 0.03 Å of its measured place.", "Measured: volume 42.10 Å³/atom (diffraction)."], "notes_on_the_results": {"notes": ["With a gap as narrow as this crystal's, r²SCAN+rVV10 can put the wrong valley lowest, as it does in Ge.", "Through its 6 I, Zr shares a face with 1 Zr. That count leaves out Cs.", "The relaxed crystal is itself among the listed phases, one from the Materials Project, and the Materials Project or the COD lists a sample in its space group.", "No lower state came from starting with parallel or opposed spins.", "The band gap is indirect, from a point near k = (0.33, 0.29, 0) to Γ. The least direct gap lies at a point near k = (0.33, 0, 0). Here k is in the reciprocal axes of the conventional cell.", "At its size, the gap in r²SCAN+rVV10 is typically 20 to 40% too narrow, by our tests, and can be under half the real one."], "on_the_method": {"known_error": "On compounds with a large volume per atom in our tests, it missed measured formation enthalpies by 0.06 eV per atom and volumes by 1.7% on average. Its competing phases and elements may have used any of our builds. Put on one zero, their energies agreed within 0.13 meV per atom in nine of ten, but about one magnetic run in fifty ended in another state."}}, "run_times": {"relaxation_and_ground_state": ["Our DFT code, r²SCAN+rVV10 single point, 3 runs (28 atoms): from 17 s (18 k-points, spin-polarised) to 22 s (18 k-points, spin-polarised, light settings) on 16 vCPUs (AMD EPYC), summing to 57 s.", "Our DFT code, r²SCAN+rVV10 single point, 2 runs (28 atoms, 18 k-points): 20 s (light settings) and 26 s on 4 vCPUs (AMD EPYC).", "Our DFT code, r²SCAN+rVV10 relaxation, 2 runs (28 atoms): 18 s (50 k-points, 2 steps) and 39 s (32 k-points, 7 steps) on 16 vCPUs.", "Our DFT code, r²SCAN+rVV10 single point with band energies, 2 runs (28 atoms, 32 k-points): 26 s (bands at 22 k-points) and 37 s (bands at 41 k-points) on 16 vCPUs (AMD EPYC).", "Our DFT code, r²SCAN+rVV10+SOC single point with band energies (28 atoms, 18 k-points, bands at 11 k-points): 57 s on 16 vCPUs (AMD EPYC).", "Together these used 65 vCPU-minutes."]}}